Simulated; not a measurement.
{"formula": "SrSi", "space_group": "Cmcm", "property": "pair of antisites", "of": {"defect": "Si and Sr on each other's sites", "ends_as": "another defect, in which an exchanged atom lies far from the site that it was given", "charge": 0}, "method": {"name": "r²SCAN supercell, relaxed in a fixed cell", "program": "our DFT code", "known_error": "It wasn't checked against measurement; in our tests larger cells changed it by up to 0.52 eV, and may change it by more where the two atoms aren't neighbours or leave their sites."}, "notes": ["Two nearby atoms of unlike elements, from among Si and Sr, were exchanged in a supercell of 48 atoms that repeats every 11.3 Å, and all atoms were relaxed in the fixed cell."], "values": {"energy_to_exchange_two_nearby_atoms_eV": 4.79}, "structure": {"cell": {"a": 4.825, "b": 11.321, "c": 4.054}, "sites": [["Sr", "4c", 0, 0.1385, 0.25], ["Si", "4c", 0, 0.4363, 0.25]], "relaxed_in": "r²SCAN", "starting_structure": "a measured one from the Crystallography Open Database"}, "ground_state": {"method": "r²SCAN", "program": "our DFT code", "energy_above_hull_meV_per_atom": 0, "magnetic_order": "none"}, "repeats": [{"of": "a swap", "report": ["Swap, by VASP in r²SCAN, with the atoms where our DFT code left them: 4.80 eV.", "It ran on the relaxation's k-points, where it gave 4.81 eV, and takes the first calculation's correction for finer ones. Its own bands weren't checked for crowding by electrons or holes.", "The repeat keeps the first calculation's atoms and supercell, so it doesn't show whether a lower form was missed, or test the supercell's size."]}], "notes_on_the_results": {"notes": ["The cheapest pair that stays exchanged is Si–Sr (3.37 Å), whose exchange takes 4.79 eV.", "The exchanged Sr ends 1.3 Å from the site that it was given, so the energy is that of what the swap turns into, and not of a plain pair of antisites. The distances that shorten by 0.4 Å or more, to under 3.6 Å, are 2 Si–Sr from 3.73 to 3.06 Å and 2 Si–Si from 3.33 to 2.72 Å. In all, 1 Si and 1 Sr move by 0.9 to 1.3 Å.", "A learned potential (PET-OMat) gave DFT its first guess, and found no other low minimum by pushing the atoms around this pair, leaving aside any in which it goes back. Si–Sr (3.33 Å) and Si–Sr (3.26 Å) don't count, since on relaxing one of the two atoms goes back to its own site. But the exchange of Si–Sr (3.33 Å) then leaves another defect, with an atom of Si 2.2 Å from the nearest Si site. That takes only about 3.5 eV, on the relaxation's k-points and with no further check, so the crystal may disorder more easily than its swap suggests."]}, "run_times": {"this_property": ["The learned potential PET-OMat, relaxations of a supercell with an antisite pair (48 atoms, 3 defect positions): 38 s on 16 vCPUs (Intel Xeon).", "Our DFT code, r²SCAN relaxation in a fixed cell, 4 runs (48 atoms, 16 k-points): from 24 s (5 steps) to 1.8 min (19 steps) on 16 vCPUs (AMD EPYC), summing to 4.4 min.", "Our DFT code, r²SCAN single point, 2 runs (4 atoms): 5 s (192 k-points) and 12 s (1,500 k-points) on 4 vCPUs (AMD EPYC).", "Our DFT code, r²SCAN single point (48 atoms, 5×5×5 k-mesh): 77 s on 16 vCPUs (AMD EPYC).", "Together these used 1.7 vCPU-hours.", "Its runs, timed or not, include those on the perfect crystal."]}}